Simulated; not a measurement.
{"formula": "Co3Mn3Sn2O16", "space_group": "Cm", "property": "Bader charges", "method": {"name": "r²SCAN+U (U = 2.3 eV on Co and 1.7 eV on Mn), with Bader's analysis of the density", "program": "our DFT code", "known_error": "In our tests on over 100 crystals, our DFT code's and VASP's mean charges of an element differed by 0.01 e in the median, and by about 0.3 e at most, in perchlorates, where our DFT code's match a calculation with all the electrons."}, "notes": ["Sites are numbered by element in the order of the structure's list, and are given only where an element's atoms differ by 0.05 e or more.", "A Bader charge is not an oxidation state: in a salt it's usually smaller, and in an alloy it also counts how the atoms share the space.", "Our own script averages the atoms' charges, and gives any maximum of the density on a bond between two like atoms of a non-metal or metalloid to those atoms.", "The values leave out spin–orbit coupling.", "The remaining notes are on the crystal's structure and ground state.", "In our tests on oxides, the gap in r²SCAN with a U missed measured ones by 0.5 eV on average, and was about as often too wide as too narrow.", "r²SCAN+U can choose the wrong magnetic order, or give one to a crystal that really has none."], "structure": {"cell": {"a": 9.789, "b": 5.664, "c": 9.29, "beta": 90.96}, "sites": [["Co", "2a", 0, 0, 0], ["Co", "4b", 0.0834, 0.2509, 0.4992], ["Mn", "2a", 0.335, 0, 0.4955], ["Mn", "4b", 0.2508, 0.2516, 0.9959], ["Sn", "2a", 0.5018, 0, 0.2204], ["Sn", "2a", 0.8351, 0, 0.7184], ["O", "2a", 0.0096, 0, 0.6008], ["O", "2a", 0.1657, 0, 0.3954], ["O", "2a", 0.1659, 0, 0.8952], ["O", "2a", 0.3265, 0, 0.1066], ["O", "2a", 0.5007, 0, 0.603], ["O", "2a", 0.6506, 0, 0.3883], ["O", "2a", 0.6831, 0, 0.8785], ["O", "2a", 0.8337, 0, 0.1027], ["O", "4b", 0.0876, 0.2371, 0.1038], ["O", "4b", 0.2456, 0.2373, 0.6043], ["O", "4b", 0.411, 0.2762, 0.8834], ["O", "4b", 0.4272, 0.2271, 0.382]], "relaxed_in": "r²SCAN+U (U = 2.3 eV on Co and 1.7 eV on Mn)", "starting_structure": "a calculated one from the Alexandria database"}, "values": {"mean_charges_e": {"Co": 1.68, "Mn": 2.01, "Sn": 2.59, "O": -1.02}, "charges_of_unlike_sites_e": {"O1": -1.02, "O2": -0.91, "O3": -0.96, "O4": -1.14, "O5": -0.93, "O6": -0.94, "O7": -1.05, "O8": -0.98, "O9": -1.08, "O10": -1.08, "O11": -1.0, "O12": -1.0}, "mean_basin_volumes_Å3": {"Co": 6.7, "Mn": 6.6, "Sn": 10.2, "O": 12.3}}, "ground_state": {"method": "r²SCAN+U", "program": "our DFT code", "energy_above_hull_meV_per_atom": 133, "magnetic_order": "antiferromagnetic"}, "run_times": {"this_property": ["Our DFT code, r²SCAN+U single point with Bader charges (48 atoms, 90 k-points, spin-polarised): 5.5 min on 16 vCPUs (AMD EPYC)."]}}